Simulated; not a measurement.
{"material": "Os(0001) on RuO₂(100) (rutile structure)", "family": "metal films on metallic oxides", "design": {"metal": "Os(0001)", "substrate": "RuO2(100)"}, "interface": "Os(0001) on RuO₂(100) (rutile structure)", "metal_structure": "hcp", "model": "A clean film on a clean face, at 0 K. It is strained to a common cell with at least six of its atoms to a layer, and never to a smaller one or a multiple of that, even where the two lattices match, so it usually meets the face at many different sites. The work of adhesion is the work to part them, or twice the metal's surface energy if that is less. The contact angle follows from it by the Young–Dupré equation.", "method": "r²SCAN+rVV10 with PAW at 450 eV, in the DFT code. The learned potential PET-MAD searched for the face's reconstruction and the film's placing, and DFT relaxed the lowest that it found, with the ceramic's lower half held and the film's outer layers rigid. There is no dipole correction. Each material's crystal and surface energy, and an insulator's band edges, were calculated once beforehand, and aren't among this design's timed runs.", "check_against_measurements": {"summary": "No measurement of wetting was found for these crystals, so the values are unchecked. On insulating oxides and halides, the same method's changes were 0.73 J/m² off, against 0.84 for predicting none.", "properties": {}}, "caution": "Some of these results are doubtful; see the notes after them.", "work_of_adhesion_J_per_m2": 2.6, "work_to_part_J_per_m2": 2.6, "work_to_part_before_sides_relax_J_per_m2": 3.93, "work_to_part_by_PET_MAD_J_per_m2": 1.84, "given_back_as_sides_relax_J_per_m2": {"film": 0.21, "ceramic": 1.13}, "contact_angle_degrees": 107, "metal_surface_energy_J_per_m2": 3.64, "ceramic_surface_energy_mean_of_both_faces_J_per_m2": 2.04, "first_layer_above_highest_ceramic_atom_angstrom": 1.65, "first_layer_to_nearest_ceramic_atom": {"Os–O": {"least_angstrom": 1.98, "mean_angstrom": 2.21, "film_atoms": 14, "film_atoms_near_the_least": 10, "near_means_within_angstrom": 0.35}, "Os–Ru": {"least_angstrom": 2.54, "mean_angstrom": 3.0, "film_atoms": 14, "film_atoms_near_the_least": 7, "near_means_within_angstrom": 0.35}}, "in_the_top_angstrom_of_a_cell_of_the_bare_face": "1 O and 1 Ru", "area_angstrom2": 83.2, "film_principal_strains": [-0.0256, -0.0554], "angle_as_laid_between_film_shortest_in_plane_bond_and_face_shortest_repeat_degrees": 0.0, "k_mesh": [6, 2, 1], "crystals": ["RuO₂ is indexed in P42/mnm, with a = 4.467 Å, c = 3.104 Å, as DFT relaxed it. It started from the Crystallography Open Database's entry 9007541, which PET-MAD relaxed first."], "structure_relaxed_by_PET_MAD": {"cell_angstrom": [[-4.467, 0.0, 0.0], [0.0, -18.623, 0.0], [0.0, 0.0, 27.788]], "elements": ["O", "O", "O", "O", "O", "O", "Ru", "Ru", "Ru", "Ru", "Ru", "Ru", "O", "O", "O", "O", "O", "O", "O", "O", "O", "O", "O", "O", "Ru", "Ru", "Ru", "Ru", "Ru", "Ru", "O", "O", "O", "O", "O", "O", "O", "O", "O", "O", "O", "O", "Ru", "Ru", "Ru", "Ru", "Ru", "Ru", "O", "O", "O", "O", "O", "O", "O", "O", "O", "O", "O", "O", "Ru", "Ru", "Ru", "Ru", "Ru", "Ru", "O", "O", "O", "O", "O", "O", "Os", "Os", "Os", "Os", "Os", "Os", "Os", "Os", "Os", "Os", "Os", "Os", "Os", "Os", "Os", "Os", "Os", "Os", "Os", "Os", "Os", "Os", "Os", "Os", "Os", "Os", "Os", "Os", "Os", "Os", "Os", "Os", "Os", "Os", "Os", "Os", "Os", "Os", "Os", "Os", "Os", "Os", "Os", "Os", "Os", "Os", "Os", "Os", "Os", "Os", "Os", "Os", "Os", "Os", "Os", "Os"], "positions_angstrom": [[-2.852, -15.518, 5.5], [-2.852, -12.414, 5.5], [-2.852, -9.31, 5.5], [-2.852, -6.206, 5.5], [-2.852, -3.102, 5.5], [-2.852, -18.621, 5.5], [-2.308, -13.966, 6.453], [-2.308, -10.862, 6.453], [-2.308, -7.758, 6.453], [-2.308, -4.654, 6.453], [-2.308, -1.551, 6.453], [-2.308, -17.07, 6.453], [-1.327, -15.518, 7.292], [-1.327, -12.415, 7.292], [-1.327, -9.311, 7.292], [-1.327, -6.207, 7.292], [-1.327, -3.103, 7.292], [-1.327, -18.622, 7.292], [-3.598, -13.967, 7.823], [-3.598, -10.863, 7.823], [-3.598, -7.759, 7.823], [-3.598, -4.655, 7.823], [-3.598, -1.552, 7.823], [-3.598, -17.07, 7.823], [0.0, -15.519, 8.686], [0.0, -12.415, 8.686], [0.0, -9.311, 8.686], [0.0, -6.207, 8.686], [0.0, -3.104, 8.686], [0.0, -18.622, 8.686], [-0.869, -13.967, 9.564], [-0.869, -10.863, 9.564], [-0.869, -7.76, 9.564], [-0.869, -4.656, 9.564], [-0.869, -1.552, 9.564], [-0.869, -17.071, 9.564], [-3.118, -15.522, 10.124], [-3.121, -12.426, 10.111], [-3.12, -9.312, 10.094], [-3.121, -6.208, 10.09], [-3.121, -3.104, 10.092], [-3.118, 0.008, 10.109], [-2.216, -13.976, 10.991], [-2.219, -10.863, 10.954], [-2.221, -7.758, 10.946], [-2.222, -4.655, 10.945], [-2.218, -1.552, 10.952], [-2.214, -17.067, 10.993], [-1.305, -15.523, 11.854], [-1.307, -12.415, 11.773], [-1.28, -9.315, 11.72], [-1.281, -6.199, 11.707], [-1.297, -3.101, 11.736], [-1.303, -18.628, 11.78], [-3.523, -13.962, 12.465], [-3.526, -10.829, 12.413], [-3.548, -7.738, 12.394], [-3.538, -4.668, 12.403], [-3.525, -1.592, 12.399], [-3.518, -17.091, 12.469], [0.029, -15.529, 13.281], [0.008, -12.36, 13.179], [-0.025, -9.26, 13.197], [-0.042, -6.206, 13.197], [-0.014, -3.152, 13.176], [0.018, -18.694, 13.183], [-1.041, -13.904, 14.052], [-1.126, -10.857, 13.981], [-1.216, -7.76, 13.836], [-1.176, -4.622, 13.928], [-1.112, -1.583, 13.984], [-1.03, -17.166, 14.072], [-4.562, -18.212, 15.689], [-6.784, -16.892, 15.72], [-4.609, -20.914, 15.639], [-6.822, -19.573, 15.713], [-4.632, -23.581, 15.608], [-6.877, -22.254, 15.792], [-4.634, -26.24, 15.47], [-6.926, -24.911, 15.86], [-4.619, -28.876, 15.656], [-6.906, -27.539, 15.84], [-4.571, -31.558, 15.663], [-6.836, -30.206, 15.735], [-4.53, -34.197, 15.856], [-6.783, -32.886, 15.721], [-5.316, -19.561, 17.89], [-7.552, -18.242, 17.855], [-5.308, -22.224, 17.882], [-7.558, -20.895, 17.858], [-5.3, -24.895, 17.877], [-7.558, -23.556, 17.93], [-5.303, -27.551, 17.886], [-7.559, -26.224, 17.952], [-5.315, -30.222, 17.891], [-7.56, -28.892, 17.891], [-5.322, -32.864, 17.94], [-7.555, -31.542, 17.854], [-5.323, -16.915, 17.941], [-7.538, -34.201, 17.918], [-4.577, -18.24, 20.133], [-6.81, -16.91, 20.133], [-4.577, -20.9, 20.133], [-6.81, -19.57, 20.133], [-4.577, -23.561, 20.133], [-6.81, -22.231, 20.133], [-4.577, -26.221, 20.133], [-6.81, -24.891, 20.133], [-4.577, -28.882, 20.133], [-6.81, -27.551, 20.133], [-4.577, -31.542, 20.133], [-6.81, -30.212, 20.133], [-4.577, -34.202, 20.133], [-6.81, -32.872, 20.133], [-5.321, -19.57, 22.288], [-7.555, -18.24, 22.288], [-5.321, -22.231, 22.288], [-7.555, -20.9, 22.288], [-5.321, -24.891, 22.288], [-7.555, -23.561, 22.288], [-5.321, -27.552, 22.288], [-7.555, -26.221, 22.288], [-5.321, -30.212, 22.288], [-7.555, -28.882, 22.288], [-5.321, -32.872, 22.288], [-7.555, -31.542, 22.288], [-5.321, -16.91, 22.288], [-7.555, -34.202, 22.288]]}, "structure_relaxed_by_DFT": {"cell_angstrom": [[-4.467, 0.0, 0.0], [0.0, -18.623, 0.0], [0.0, 0.0, 27.788]], "elements": ["O", "O", "O", "O", "O", "O", "Ru", "Ru", "Ru", "Ru", "Ru", "Ru", "O", "O", "O", "O", "O", "O", "O", "O", "O", "O", "O", "O", "Ru", "Ru", "Ru", "Ru", "Ru", "Ru", "O", "O", "O", "O", "O", "O", "O", "O", "O", "O", "O", "O", "Ru", "Ru", "Ru", "Ru", "Ru", "Ru", "O", "O", "O", "O", "O", "O", "O", "O", "O", "O", "O", "O", "Ru", "Ru", "Ru", "Ru", "Ru", "Ru", "O", "O", "O", "O", "O", "O", "Os", "Os", "Os", "Os", "Os", "Os", "Os", "Os", "Os", "Os", "Os", "Os", "Os", "Os", "Os", "Os", "Os", "Os", "Os", "Os", "Os", "Os", "Os", "Os", "Os", "Os", "Os", "Os", "Os", "Os", "Os", "Os", "Os", "Os", "Os", "Os", "Os", "Os", "Os", "Os", "Os", "Os", "Os", "Os", "Os", "Os", "Os", "Os", "Os", "Os", "Os", "Os", "Os", "Os", "Os", "Os"], "positions_angstrom": [[-2.852, -15.518, 5.5], [-2.852, -12.414, 5.5], [-2.852, -9.31, 5.5], [-2.852, -6.206, 5.5], [-2.852, -3.102, 5.5], [-2.852, -18.621, 5.5], [-2.308, -13.966, 6.453], [-2.308, -10.862, 6.453], [-2.308, -7.758, 6.453], [-2.308, -4.654, 6.453], [-2.308, -1.551, 6.453], [-2.308, -17.07, 6.453], [-1.327, -15.518, 7.292], [-1.327, -12.415, 7.292], [-1.327, -9.311, 7.292], [-1.327, -6.207, 7.292], [-1.327, -3.103, 7.292], [-1.327, -18.622, 7.292], [-3.598, -13.967, 7.823], [-3.598, -10.863, 7.823], [-3.598, -7.759, 7.823], [-3.598, -4.655, 7.823], [-3.598, -1.552, 7.823], [-3.598, -17.07, 7.823], [0.0, -15.519, 8.686], [0.0, -12.415, 8.686], [0.0, -9.311, 8.686], [0.0, -6.207, 8.686], [0.0, -3.104, 8.686], [0.0, -18.622, 8.686], [-0.869, -13.967, 9.564], [-0.869, -10.863, 9.564], [-0.869, -7.76, 9.564], [-0.869, -4.656, 9.564], [-0.869, -1.552, 9.564], [-0.869, -17.071, 9.564], [-3.119, -15.522, 10.099], [-3.121, -12.419, 10.088], [-3.123, -9.309, 10.071], [-3.125, -6.211, 10.066], [-3.122, -3.113, 10.072], [-3.121, -0.002, 10.089], [-2.231, -13.97, 10.968], [-2.231, -10.853, 10.93], [-2.237, -7.757, 10.919], [-2.235, -4.667, 10.919], [-2.231, -1.57, 10.932], [-2.231, -17.074, 10.969], [-1.332, -15.524, 11.82], [-1.325, -12.409, 11.748], [-1.31, -9.301, 11.713], [-1.314, -6.214, 11.701], [-1.308, -3.122, 11.715], [-1.326, -18.637, 11.751], [-3.518, -13.947, 12.413], [-3.524, -10.798, 12.387], [-3.547, -7.729, 12.378], [-3.543, -4.709, 12.379], [-3.521, -1.633, 12.388], [-3.516, -17.101, 12.412], [0.047, -15.524, 13.197], [0.008, -12.325, 13.125], [-0.032, -9.234, 13.151], [-0.066, -6.22, 13.156], [-0.029, -3.206, 13.151], [0.012, -18.728, 13.123], [-1.05, -13.887, 13.978], [-1.162, -10.839, 13.914], [-1.284, -7.792, 13.883], [-1.286, -4.632, 13.89], [-1.145, -1.603, 13.915], [-1.045, -17.171, 13.982], [-4.538, -18.167, 15.601], [-6.756, -16.863, 15.643], [-4.583, -20.856, 15.554], [-6.798, -19.545, 15.646], [-4.601, -23.518, 15.482], [-6.852, -22.223, 15.707], [-4.598, -26.2, 15.478], [-6.884, -24.861, 15.757], [-4.584, -28.857, 15.548], [-6.852, -27.494, 15.712], [-4.54, -31.549, 15.595], [-6.801, -30.17, 15.646], [-4.502, -34.17, 15.785], [-6.757, -32.852, 15.64], [-5.292, -19.527, 17.834], [-7.533, -18.214, 17.782], [-5.285, -22.189, 17.823], [-7.536, -20.865, 17.788], [-5.278, -24.856, 17.819], [-7.532, -23.53, 17.83], [-5.284, -27.529, 17.823], [-7.53, -26.189, 17.831], [-5.291, -30.191, 17.832], [-7.534, -28.852, 17.785], [-5.301, -32.838, 17.874], [-7.532, -31.504, 17.78], [-5.302, -16.88, 17.874], [-7.529, -34.169, 17.844], [-4.556, -18.209, 20.021], [-6.79, -16.879, 20.021], [-4.556, -20.869, 20.021], [-6.79, -19.539, 20.021], [-4.556, -23.53, 20.021], [-6.79, -22.199, 20.021], [-4.556, -26.19, 20.021], [-6.79, -24.86, 20.021], [-4.556, -28.85, 20.021], [-6.79, -27.52, 20.021], [-4.556, -31.511, 20.021], [-6.79, -30.18, 20.021], [-4.556, -34.171, 20.021], [-6.79, -32.841, 20.021], [-5.301, -19.539, 22.177], [-7.534, -18.209, 22.177], [-5.301, -22.199, 22.177], [-7.534, -20.869, 22.177], [-5.301, -24.86, 22.177], [-7.534, -23.53, 22.177], [-5.301, -27.52, 22.177], [-7.534, -26.19, 22.177], [-5.301, -30.18, 22.177], [-7.534, -28.85, 22.177], [-5.301, -32.841, 22.177], [-7.534, -31.511, 22.177], [-5.301, -16.879, 22.177], [-7.534, -34.171, 22.177]]}, "notes_on_the_results": {"known_limit": "The work to part is the strained film's, while the metal's surface energy is the unstrained one. The contact angle, the cap on the work of adhesion and any interface energy therefore mix the two, and may be biased where the strain changes the film's area by over 5%, as it does in this cell. The size of that bias wasn't calculated. There is no Hubbard U, and no spin unless the metal is a magnet, so the oxide's metal ions at the cut face may be poorly described. "}, "run_times": ["search of a film's placings with PET-MAD (128 atoms): 108 s on 16 vCPUs (AMD EPYC).", "r²SCAN+rVV10 relaxation of a slab, 5 runs (56 to 128 atoms): 43 to 1,156 s each on 16 vCPUs (AMD EPYC, Intel Xeon)."]}